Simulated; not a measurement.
{"material": "amorphous Al₀.₉P₀.₁O₁.₆ on GaN", "family": "amorphous insulators on GaN and silicon carbide", "design": {"channel": "GaN", "host": "Al", "guest": "P", "share": 0.1, "nitrogen": 0}, "what": "one cell of amorphous Al₀.₉P₀.₁O₁.₆", "formula": "Al43O77P5", "method": "Quenched from the melt with the learned potential PET-MAD, which also gave the vibrations, and relaxed with its cell in r²SCAN (our DFT code). The gap with vibrations is from one snapshot, so its difference from the gap at rest is noisy. A gap is at Γ. It passes over one filled level for every 20 anions, and up to as many empty ones that are spread over fewer than ten atoms. Our DFT code is version 0.2.0, and VASP is version 6.6.1, in our patched build r10. PET-MAD gives forces in two ways, as the gradient of its energy and by a quicker direct prediction, which needn't agree with it. This cell was quenched with the gradient, and the glasses in the method's own check against measurements with the direct forces. The optical permittivity is from r²SCAN in VASP.", "check_against_measurements": {"summary": "Barriers for holes were compared with 18 photoemission values from three groups, mostly of simple oxides on GaN. A change of insulator within one group's values was 0.63 eV off, against 1.03 eV for predicting no change, but among the metal oxides alone it was hardly better than predicting no change. Barriers for electrons failed the same check (1.6 eV off, no better than no change), and oxynitrides, the interface's own dipole and the other properties are unchecked.", "properties": {"barrier for holes": {"bar": "missed, with an error in a change of 0.63 eV, where 0.5 was allowed and predicting no change gives 1.03", "least_change_taken_as_resolved": "0.65 eV"}}, "failed": {"barrier for electrons": "an error in a change of 1.63 eV, against a bar of 0.50 and 1.60 for predicting no change"}}, "known_limit": "Against 12 measured cases on GaN and SiC, ten of this method's conduction edges were within about 0.8 eV, as often high as low. MgO's was about 3 eV too low, and that of an oxide of Al and Ti 1.5 eV too high. So a change in the barrier for electrons between insulators was no better than predicting none.", "caveats": ["By our own rule, a cell is partly crystallised if its cations' strongest Bragg peak is over half a perfect crystal's. Glassy ones have 0.15 to 0.4 of it, and some lie between.", "The hybrid's gaps of these glasses can miss those of real films by about 2 eV either way. Silica's is 9.9 eV against a measured 8.9 (Afanas'ev and Stesmans, 2000), and MgO's barriers on GaN are 2.3 eV for holes and 0.1 for electrons, against a measured 1.2 and 2.8 (Supardan and colleagues, 2019)."], "quench_ps": 14.7, "partly_crystallised": false, "density_g_cm3": 2.593, "optical_permittivity_zz": 2.404, "gap_ev": {"r2scan": 4.29, "hse06": 5.393, "dielectric_dependent_pbe0": 7.812, "dielectric_dependent_pbe0_with_vibrations": 7.535}, "cations": {"Al": {"anions_around": 4.302, "median_bond_angstrom": 1.791}, "P": {"anions_around": 4.0, "median_bond_angstrom": 1.527}}, "largest_force_left_ev_angstrom": 0.025, "structure_from_learned_potential": {"lattice_angstrom": [[11.828, 0.0, 0.0], [0.0, 11.828, 0.0], [0.0, 0.0, 11.828]], "sites_fractional": [["Al", 0.6259, 0.6766, 0.0121], ["O", 0.9703, 0.3611, 0.5253], ["O", 0.8462, 0.0924, 0.7513], ["O", 0.2474, 0.8082, 0.674], ["Al", 0.52, 0.6865, 0.506], ["O", 0.116, 0.7074, 0.2972], ["O", 0.7398, 0.5047, 0.6701], ["Al", 0.6361, 0.4378, 0.4378], ["O", 0.1805, 0.5667, 0.6184], ["P", 0.8515, 0.2698, 0.2129], ["Al", 0.0316, 0.5879, 0.6351], ["O", 0.3732, 0.6592, 0.5273], ["O", 0.529, 0.2707, 0.7259], ["Al", 0.4611, 0.3057, 0.5938], ["O", 0.3634, 0.4258, 0.5798], ["Al", 0.2331, 0.9876, 0.4056], ["O", 0.4193, 0.2135, 0.9418], ["O", 0.962, 0.2813, 0.8369], ["O", 0.3035, 0.1025, 0.3322], ["O", 0.9281, 0.8912, 0.3022], ["O", 0.9805, 0.9717, 0.1142], ["Al", 0.6505, 0.3697, 0.7103], ["O", 0.0505, 0.9325, 0.7049], ["P", 0.4224, 0.6225, 0.0833], ["O", 0.7858, 0.3021, 0.6664], ["Al", 0.5041, 0.8863, 0.913], ["O", 0.9643, 0.2027, 0.2132], ["O", 0.718, 0.8832, 0.7586], ["Al", 0.7077, 0.0685, 0.2741], ["O", 0.3036, 0.6655, 0.0627], ["Al", 0.2998, 0.186, 0.458], ["Al", 0.6537, 0.8882, 0.4538], ["O", 0.9449, 0.5831, 0.5138], ["Al", 0.287, 0.6712, 0.6462], ["Al", 0.2323, 0.1056, 0.6752], ["O", 0.6322, 0.8254, 0.9645], ["Al", 0.3781, 0.5225, 0.4642], ["Al", 0.8853, 0.6939, 0.4383], ["O", 0.0376, 0.7263, 0.6872], ["O", 0.1537, 0.5278, 0.1295], ["Al", 0.2932, 0.8789, 0.8017], ["Al", 0.9156, 0.4706, 0.3822], ["Al", 0.7603, 0.8019, 0.877], ["O", 0.472, 0.8716, 0.7645], ["O", 0.5619, 0.49, 0.7735], ["Al", 0.1245, 0.9886, 0.1528], ["O", 0.1444, 0.3692, 0.7121], ["Al", 0.0312, 0.816, 0.8125], ["O", 0.2736, 0.5001, 0.3586], ["Al", 0.5064, 0.3981, 0.1808], ["O", 0.1854, 0.8617, 0.471], ["O", 0.7238, 0.6199, 0.099], ["O", 0.163, 0.8102, 0.8833], ["O", 0.5358, 0.8106, 0.4362], ["O", 0.2023, 0.8769, 0.1151], ["O", 0.7451, 0.9845, 0.3905], ["Al", 0.4045, 0.2576, 0.8044], ["O", 0.4783, 0.5873, 0.9643], ["Al", 0.2466, 0.7951, 0.0096], ["O", 0.4006, 0.0893, 0.1075], ["O", 0.8752, 0.6165, 0.3104], ["O", 0.5093, 0.711, 0.1154], ["Al", 0.8507, 0.4273, 0.6026], ["O", 0.2568, 0.0648, 0.5323], ["Al", 0.1546, 0.5738, 0.2724], ["O", 0.7775, 0.977, 0.1726], ["Al", 0.3077, 0.1744, 0.1957], ["Al", 0.5143, 0.2299, 0.3291], ["O", 0.1909, 0.2887, 0.4786], ["O", 0.7755, 0.7919, 0.4681], ["O", 0.5818, 0.3676, 0.3153], ["O", 0.3309, 0.2186, 0.6762], ["O", 0.127, 0.9696, 0.3037], ["O", 0.0646, 0.4695, 0.3386], ["O", 0.3475, 0.395, 0.8211], ["O", 0.5931, 0.7042, 0.6405], ["O", 0.4367, 0.2369, 0.4614], ["O", 0.3394, 0.5907, 0.7572], ["O", 0.5145, 0.0284, 0.9368], ["O", 0.0461, 0.3574, 0.0702], ["O", 0.6382, 0.9575, 0.5876], ["P", 0.8866, 0.9077, 0.1747], ["Al", 0.5894, 0.8502, 0.6839], ["O", 0.5946, 0.1731, 0.0586], ["Al", 0.8297, 0.2416, 0.7953], ["Al", 0.869, 0.9144, 0.4435], ["Al", 0.1083, 0.834, 0.6005], ["O", 0.4189, 0.2783, 0.2204], ["O", 0.8734, 0.7877, 0.1322], ["O", 0.0834, 0.1544, 0.6461], ["P", 0.4826, 0.1253, 0.015], ["Al", 0.0846, 0.2975, 0.5913], ["O", 0.9038, 0.8169, 0.8793], ["O", 0.5705, 0.1002, 0.3053], ["O", 0.3645, 0.844, 0.9348], ["O", 0.9514, 0.5522, 0.0848], ["O", 0.2631, 0.0196, 0.784], ["O", 0.5883, 0.3979, 0.0635], ["O", 0.5299, 0.5514, 0.4393], ["O", 0.8035, 0.2774, 0.0932], ["O", 0.2002, 0.2901, 0.2458], ["Al", 0.9746, 0.0561, 0.6747], ["Al", 0.852, 0.6377, 0.16], ["O", 0.7115, 0.2941, 0.8691], ["O", 0.419, 0.5207, 0.163], ["Al", 0.6764, 0.2948, 0.0141], ["O", 0.987, 0.8113, 0.4774], ["Al", 0.4353, 0.5139, 0.8409], ["O", 0.9574, 0.4891, 0.7147], ["Al", 0.1795, 0.3792, 0.3602], ["Al", 0.0314, 0.4049, 0.8131], ["Al", 0.7627, 0.995, 0.6682], ["Al", 0.6563, 0.5996, 0.7369], ["O", 0.8699, 0.3861, 0.263], ["O", 0.5922, 0.3678, 0.5594], ["O", 0.7819, 0.4534, 0.4579], ["O", 0.6983, 0.6639, 0.8623], ["O", 0.7735, 0.1995, 0.2881], ["Al", 0.2681, 0.4557, 0.699], ["O", 0.0811, 0.496, 0.9246], ["P", 0.057, 0.4857, 0.0534], ["O", 0.1741, 0.1268, 0.1227], ["Al", 0.083, 0.8329, 0.3556], ["Al", 0.0904, 0.2468, 0.1545], ["O", 0.8799, 0.9973, 0.5694]]}, "structure_after_r2scan": {"lattice_angstrom": [[11.684, 0.15, -0.24], [0.15, 12.061, 0.043], [-0.24, 0.043, 11.583]], "sites_fractional": [["Al", 0.626, 0.6764, 0.014], ["O", 0.9689, 0.3668, 0.5218], ["O", 0.8465, 0.0925, 0.748], ["O", 0.2488, 0.8031, 0.6775], ["Al", 0.5156, 0.6875, 0.5026], ["O", 0.1171, 0.71, 0.295], ["O", 0.7387, 0.5046, 0.6733], ["Al", 0.6345, 0.4415, 0.4348], ["O", 0.1806, 0.5668, 0.6246], ["P", 0.8502, 0.267, 0.2176], ["Al", 0.0314, 0.59, 0.6422], ["O", 0.3705, 0.6569, 0.5303], ["O", 0.5313, 0.2739, 0.7263], ["Al", 0.4635, 0.3089, 0.5905], ["O", 0.3634, 0.4265, 0.5826], ["Al", 0.2309, 0.9884, 0.4049], ["O", 0.418, 0.2051, 0.9398], ["O", 0.9692, 0.2791, 0.84], ["O", 0.3019, 0.0992, 0.3312], ["O", 0.9238, 0.8882, 0.2955], ["O", 0.9762, 0.9633, 0.104], ["Al", 0.6543, 0.3711, 0.7143], ["O", 0.0498, 0.9314, 0.703], ["P", 0.4278, 0.629, 0.0923], ["O", 0.7909, 0.3059, 0.6656], ["Al", 0.5089, 0.8876, 0.9166], ["O", 0.9646, 0.1999, 0.2097], ["O", 0.7167, 0.8866, 0.7637], ["Al", 0.7022, 0.0698, 0.2661], ["O", 0.3066, 0.6742, 0.0725], ["Al", 0.299, 0.1828, 0.4586], ["Al", 0.6469, 0.8842, 0.4457], ["O", 0.9469, 0.585, 0.5147], ["Al", 0.289, 0.6677, 0.6532], ["Al", 0.2329, 0.1049, 0.6767], ["O", 0.6366, 0.8227, 0.9725], ["Al", 0.3785, 0.5231, 0.4674], ["Al", 0.8853, 0.6936, 0.4352], ["O", 0.0381, 0.7271, 0.6899], ["O", 0.1607, 0.5251, 0.1326], ["Al", 0.2962, 0.8783, 0.8039], ["Al", 0.9182, 0.4692, 0.3884], ["Al", 0.7629, 0.8005, 0.8828], ["O", 0.4717, 0.8718, 0.7655], ["O", 0.5671, 0.489, 0.7811], ["Al", 0.1197, 0.9936, 0.1494], ["O", 0.1478, 0.367, 0.7119], ["Al", 0.0329, 0.8176, 0.8136], ["O", 0.2742, 0.498, 0.3583], ["Al", 0.4994, 0.3947, 0.1723], ["O", 0.1856, 0.865, 0.4711], ["O", 0.7238, 0.6071, 0.0993], ["O", 0.1673, 0.8152, 0.8872], ["O", 0.5273, 0.8093, 0.4307], ["O", 0.21, 0.8881, 0.1214], ["O", 0.7365, 0.9757, 0.379], ["Al", 0.407, 0.2579, 0.8028], ["O", 0.4821, 0.5976, 0.97], ["Al", 0.2529, 0.8043, 0.0173], ["O", 0.4041, 0.0854, 0.1092], ["O", 0.8778, 0.6174, 0.3066], ["O", 0.5166, 0.7118, 0.1289], ["Al", 0.8503, 0.4305, 0.6047], ["O", 0.2562, 0.0643, 0.5326], ["Al", 0.1534, 0.576, 0.276], ["O", 0.7728, 0.9833, 0.16], ["Al", 0.307, 0.1709, 0.1927], ["Al", 0.5137, 0.2344, 0.3283], ["O", 0.1894, 0.287, 0.4761], ["O", 0.7734, 0.7897, 0.4639], ["O", 0.5801, 0.3679, 0.3106], ["O", 0.3298, 0.2159, 0.675], ["O", 0.118, 0.9737, 0.3027], ["O", 0.0648, 0.4727, 0.3383], ["O", 0.353, 0.3931, 0.8275], ["O", 0.5919, 0.7057, 0.6407], ["O", 0.4336, 0.2401, 0.4583], ["O", 0.3449, 0.5859, 0.7654], ["O", 0.5239, 0.0256, 0.9418], ["O", 0.0377, 0.3656, 0.0757], ["O", 0.6351, 0.9523, 0.5824], ["P", 0.8795, 0.9073, 0.1649], ["Al", 0.5879, 0.8498, 0.683], ["O", 0.5984, 0.1708, 0.0638], ["Al", 0.8352, 0.239, 0.7952], ["Al", 0.8641, 0.9099, 0.4387], ["Al", 0.1075, 0.8322, 0.5996], ["O", 0.4151, 0.2777, 0.2123], ["O", 0.858, 0.79, 0.1224], ["O", 0.0803, 0.1546, 0.6427], ["P", 0.4856, 0.1207, 0.0177], ["Al", 0.0856, 0.297, 0.5885], ["O", 0.9075, 0.8138, 0.8817], ["O", 0.5673, 0.1059, 0.3048], ["O", 0.3713, 0.8469, 0.9424], ["O", 0.9578, 0.5641, 0.0771], ["O", 0.2645, 0.0167, 0.7858], ["O", 0.5657, 0.3899, 0.0434], ["O", 0.5273, 0.5537, 0.438], ["O", 0.7959, 0.2844, 0.0966], ["O", 0.2, 0.2882, 0.2441], ["Al", 0.9741, 0.0557, 0.6697], ["Al", 0.8535, 0.6397, 0.1557], ["O", 0.7145, 0.2925, 0.8665], ["O", 0.425, 0.5247, 0.1674], ["Al", 0.6693, 0.2928, 0.0097], ["O", 0.9875, 0.8097, 0.4755], ["Al", 0.4431, 0.5071, 0.8539], ["O", 0.9591, 0.4891, 0.7171], ["Al", 0.1811, 0.3797, 0.3566], ["Al", 0.0366, 0.3998, 0.8141], ["Al", 0.7612, 0.992, 0.6677], ["Al", 0.6554, 0.5987, 0.7399], ["O", 0.8709, 0.3774, 0.2739], ["O", 0.5926, 0.3699, 0.5565], ["O", 0.7797, 0.4625, 0.4574], ["O", 0.6999, 0.6671, 0.864], ["O", 0.7762, 0.1927, 0.2898], ["Al", 0.2697, 0.4559, 0.7034], ["O", 0.0893, 0.4914, 0.9243], ["P", 0.0604, 0.4885, 0.0535], ["O", 0.1692, 0.1284, 0.1161], ["Al", 0.0818, 0.835, 0.3517], ["Al", 0.0869, 0.2483, 0.1506], ["O", 0.8746, 0.9943, 0.5651]]}, "run_times": ["r²SCAN and HSE06 on the channel's crystal in our DFT code (4 atoms): 11 s on 16 vCPUs (Intel Xeon).", "melt and quench of the insulator on the channel with PET-MAD, 10 runs (307 atoms): 667 to 1,964 s each on 16 vCPUs (AMD EPYC, Intel Xeon).", "r²SCAN relaxation of the stack in our DFT code, 10 runs (397 atoms): 313 to 901 s each on 16 vCPUs (AMD EPYC, Intel Xeon).", "melt, quench and vibrations of the glass with PET-MAD, on its energy's gradient, 6 runs (125 atoms): 3,792 to 4,442 s each on 4 vCPUs (AMD EPYC).", "r²SCAN relaxation of the glass in our DFT code, 6 runs (125 atoms): 90 to 235 s each on 16 vCPUs (AMD EPYC, Intel Xeon).", "levels of the glass in our DFT code, once with HSE06 and twice with dielectric-dependent PBE0, 6 runs (125 atoms): 140 to 369 s each on 16 vCPUs (AMD EPYC, Intel Xeon)."]}